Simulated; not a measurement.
{"formula": "PtO2", "space_group": "R-3m", "property": "Bader charges", "method": {"name": "r²SCAN+rVV10, with Bader's analysis of the density", "program": "our DFT code", "known_error": "In our tests on over 100 crystals, our DFT code's and VASP's mean charges of an element differed by 0.01 e in the median, and by about 0.3 e at most, in perchlorates, where our DFT code's match a calculation with all the electrons."}, "notes": ["A Bader charge is not an oxidation state: in a salt it's usually smaller, and in an alloy it also counts how the atoms share the space.", "Our own script averages the atoms' charges, and gives any maximum of the density on a bond between two like atoms of a non-metal or metalloid to those atoms.", "The values leave out spin–orbit coupling.", "The remaining notes are on the crystal's structure and ground state.", "In our tests on compounds of Rh, Ir, Pd, Pt or Au with oxygen or a halogen, the gap in r²SCAN+rVV10 was typically 30 to 50% narrower than HSE06's, which may itself be too wide."], "structure": {"cell": {"a": 3.116, "c": 12.64}, "sites": [["Pt", "3a", 0, 0, 0], ["O", "6c", 0, 0, 0.2592]], "relaxed_in": "r²SCAN+rVV10", "starting_structure": "a calculated one from the Alexandria database"}, "values": {"mean_charges_e": {"Pt": 1.6, "O": -0.8}, "mean_basin_volumes_Å3": {"Pt": 13.1, "O": 11.2}}, "ground_state": {"method": "r²SCAN+rVV10", "program": "our DFT code", "energy_above_hull_meV_per_atom": 78, "magnetic_order": "none"}, "notes_on_the_results": {"notes": ["The remaining notes are on the crystal's structure and ground state.", "The crystal's relaxation began in space group P-1 with 3 atoms in the primitive cell, and ended within 0.03 Å of the higher symmetry of space group R-3m.", "The crystal lies 78 meV per atom above another structure of this formula, a measured one (COD 1530633) in space group Pnnm."]}, "run_times": {"this_property": ["Our DFT code, r²SCAN+rVV10 single point with Bader charges (3 atoms, 1,152 k-points): 8 s on 4 vCPUs (Intel Xeon)."]}}